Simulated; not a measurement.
{"formula": "Fr5CuPoO2", "space_group": "P4/mmm", "property": "relaxed structure and formation energy", "method": {"name": "r²SCAN+rVV10", "program": "dft", "known_error": "On compounds with a large volume per atom in our tests, it missed measured formation enthalpies by 0.06 eV per atom and volumes by 1.7% on average."}, "notes": ["A learned potential took the relaxation's first steps, and DFT finished it. No distortion of lower symmetry was looked for, except any that an order of spins or orbitals brings, so the crystal may be unstable against one.", "The values with spin–orbit coupling rest on a further run, with no atom moved. All the others leave it out.", "The hull is built from a list of measured and predicted phases of these elements, in the same method. Most of those were relaxed by a learned potential and then loosely by DFT, which in a few left the potential's cell as it was.", "The density takes Po's mass number as 209.", "A label such as Fr1 counts that element's sites, in the structure's order.", "Our list of phases has no other structure of this formula, so none was compared.", "Nearly all the compounds of Fr and Po from which the hull is built are copies of like elements' compounds, so a missing competing phase is likelier than usual.", "r²SCAN binds monovalent Cu in oxides too weakly against divalent Cu and the metal, by about 0.1 eV for each Cu atom in our test against measurement. So it makes Cu₂O unstable against CuO and Cu, though the real one is stable.", "Polonium and francium have no stable isotopes, so this crystal is radioactive.", "Without spin–orbit coupling, the gap in r²SCAN+rVV10 of a compound of Pb, Bi or Po can be far wider than the real one, as it is in PbTe and Bi₂Te₃."], "caution": "Some of these results are doubtful; see the notes after them.", "structure": {"cell": {"a": 6.07, "c": 9.649}, "sites": [["Fr", "1a", 0, 0, 0], ["Fr", "4i", 0, 0.5, 0.2796], ["Cu", "1b", 0, 0, 0.5], ["Po", "1c", 0.5, 0.5, 0], ["O", "2g", 0, 0, 0.3149]], "relaxed_in": "r²SCAN+rVV10", "before_relaxation": {"source": "a guess, made by putting other elements into another crystal's structure, with its cell estimated from like compounds, by learned potentials and a fit to DFT's volumes", "space_group": "P4/mmm", "cell": {"a": 6.143, "c": 9.806}, "sites": [["Fr", "1a", 0, 0, 0], ["Fr", "4i", 0, 0.5, 0.2773], ["Cu", "1b", 0, 0, 0.5], ["Po", "1c", 0.5, 0.5, 0], ["O", "2g", 0, 0, 0.3141]]}}, "values": {"formation_energy_eV_per_atom": -1.111, "energy_above_hull_meV_per_atom": 0, "band_gap_eV": 0.3, "gap_is_direct": false, "least_direct_gap_eV": 0.31, "density_g_per_cm3": 6.63, "volume_Å3_per_atom": 39.51, "magnetic_order": "none", "formation_energy_with_spin_orbit_eV_per_atom": -1.104, "band_gap_with_spin_orbit_eV": 0.3, "least_direct_gap_with_spin_orbit_eV": 0.31, "dimensions_of_bonding": 3, "is_polar": false, "nearest_neighbours_Å": {"Cu–O": 1.79, "Fr–O": 3.04, "Fr–Po": 4.06}, "neighbours": {"Fr1": "2 O at 3.04 Å (180° apart), 8 Fr at 4.06 Å and 4 Po at 4.29 Å", "Fr2": "2 O at 3.05 Å (167° apart), 2 Cu at 3.71 Å, 2 Fr at 4.06 Å and 2 Po at 4.06 Å", "Cu": "2 O at 1.79 Å (180° apart)", "Po": "12 Fr (8 at 4.06 and 4 at 4.29 Å) [cuboctahedron]", "O": "1 Cu at 1.79 Å and 5 Fr (1 at 3.04 and 4 at 3.05 Å) [OCuFr₅ octahedron, angles 84 to 96°]"}, "lowest_mixture_of_other_formulas": [{"formula": "Fr6Po2O", "space_group": "P-3m1", "share_of_atoms": 0.5, "formation_energy_eV_per_atom": -1.123, "structure_is_by_analogy": true}, {"formula": "Fr3CuO2", "space_group": "P2_1/c", "share_of_atoms": 0.333, "formation_energy_eV_per_atom": -1.114, "structure_is_by_analogy": true}, {"formula": "FrCuO", "space_group": "Cmcm", "share_of_atoms": 0.167, "formation_energy_eV_per_atom": -1.043, "structure_is_by_analogy": true}], "energy_above_that_mixture_meV_per_atom": -5}, "notes_on_the_results": {"notes": ["With a gap as narrow as this crystal's, r²SCAN+rVV10 can put the wrong valley lowest, as it does in Ge.", "The formation energy is relative to bcc Fr (a calculated form, as the solid has never been made), fcc Cu, simple cubic Po and O₂ molecules.", "The relaxed crystal is itself among the listed phases, one built by analogy with a form of Cs₅CuO₂Te.", "No moments survive from a start with parallel spins.", "The band gap is indirect, from Z to Γ. The least direct gap lies at Γ.", "Spin–orbit coupling changes the gap by at most a third, and on average narrows the direct gaps by under a third of the least one, so the bands are taken not to be inverted by it."]}, "run_times": {"relaxation_and_ground_state": ["The learned potential PET-MAD, first guess at the structure, which DFT may not use (9 atoms): 12 s on 4 vCPUs (AMD EPYC).", "r²SCAN+rVV10 single point, 5 runs (9 atoms): from 25 s (36 k-points, light settings) to 83 s (128 k-points) on 4 vCPUs (Intel Xeon), summing to 4.2 min.", "r²SCAN+rVV10 relaxation, 2 runs (9 atoms): 32 s (75 k-points, 8 steps) and 35 s (108 k-points, 2 steps) on 16 vCPUs.", "r²SCAN+rVV10 single point with band energies (9 atoms, 64 k-points, bands at 64 k-points): 29 s on 16 vCPUs (Intel Xeon).", "r²SCAN+rVV10 single point with band energies (9 atoms, 64 k-points, bands at 11 k-points): 53 s on 4 vCPUs (Intel Xeon).", "r²SCAN+rVV10+SOC single point with band energies, 2 runs (9 atoms, 36 k-points): 87 s (bands at 9 k-points) and 2.6 min (with a search for the band edges over many further k-points) on 16 vCPUs.", "Together these used 1.9 vCPU-hours."]}}